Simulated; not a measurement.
{"formula": "TaO(AsO4)", "space_group": "Pnma", "property": "infrared spectrum", "method": {"name": "r²SCAN, from the harmonic vibrations at Γ and the Born charges", "program": "dft", "known_error": "In our tests of r²SCAN on 200 measured infrared and Raman lines of 41 crystals, half of the frequencies were within 1.6% and nine in ten within 7%, soft ones worst, but no intensity was compared with a measurement."}, "notes": ["By symmetry, the optical modes are 11Ag + 7B1g + 11B2g + 7B3g, seen in Raman spectra alone; 13B1u + 9B2u + 13B3u, seen in infrared spectra alone; and 10Au, seen in neither.", "Only a few kinds of bond are examined in naming a mode's motion, so it may also stretch others.", "The lines are at their harmonic, transverse frequencies, and a negative one is imaginary. Stability away from Γ wasn't calculated. Intensities are areas, averaged over directions and for a mole of the formula as it's written. A relative one has the largest as 100, and is null where symmetry forbids the line. Brackets give the direction of the field that is absorbed. Only the main shares of the kinetic energy are given.", "The values leave out spin–orbit coupling.", "The remaining notes are on the crystal's structure and ground state.", "In a wide-gap oxide of Ti, V, Nb, Ta, Mo or W, the gap in r²SCAN is typically 0 to 15% below the measured edge of absorption, by our tests."], "caution": "Some of these results are doubtful; see the notes after them.", "values": {"infrared_active_lines": 35, "strongest_line_cm-1": null, "as_calculated_for_the_unstable_structure": {"strongest_line_cm-1": 765, "its_intensity_km_per_mol": 2101, "total_intensity_km_per_mol": 11330, "highest_polar_longitudinal_frequency_cm-1": 1082, "lines": [{"frequency_cm-1": -66, "symmetry": "Au", "relative_intensity": null, "raman_active": false, "kinetic_energy": "O 92%", "motion": "turns AsO₄ groups"}, {"frequency_cm-1": -62, "symmetry": "B2u (∥ b)", "relative_intensity": 0, "raman_active": false, "kinetic_energy": "O 92%", "motion": "turns AsO₄ groups"}, {"frequency_cm-1": 37, "symmetry": "B1g", "relative_intensity": null, "raman_active": true, "kinetic_energy": "O 100%", "motion": "turns AsO₄ groups"}, {"frequency_cm-1": 38, "symmetry": "B2g", "relative_intensity": null, "raman_active": true, "kinetic_energy": "O 71%, Ta 25%", "motion": "turns AsO₄ groups"}, {"frequency_cm-1": 49, "symmetry": "Au", "relative_intensity": null, "raman_active": false, "kinetic_energy": "Ta 65%, O 20%"}, {"frequency_cm-1": 70, "symmetry": "B3u (∥ a)", "relative_intensity": 0, "raman_active": false, "kinetic_energy": "Ta 63%, O 21%, As 17%"}, {"frequency_cm-1": 89, "symmetry": "B3g", "relative_intensity": null, "raman_active": true, "kinetic_energy": "O 76%, As 19%", "motion": "turns AsO₄ groups"}, {"frequency_cm-1": 92, "symmetry": "B1g", "relative_intensity": null, "raman_active": true, "kinetic_energy": "O 70%, As 25%"}, {"frequency_cm-1": 102, "symmetry": "Ag", "relative_intensity": null, "raman_active": true, "kinetic_energy": "Ta 66%, As 27%"}, {"frequency_cm-1": 118, "symmetry": "B3g", "relative_intensity": null, "raman_active": true, "kinetic_energy": "O 91%", "motion": "turns AsO₄ groups"}, {"frequency_cm-1": 125, "symmetry": "Au", "relative_intensity": null, "raman_active": false, "kinetic_energy": "O 79%"}, {"frequency_cm-1": 127, "symmetry": "Ag", "relative_intensity": null, "raman_active": true, "kinetic_energy": "O 66%, As 26%", "motion": "shifts AsO₄ groups"}, {"frequency_cm-1": 147, "symmetry": "B1u (∥ c)", "relative_intensity": 2, "raman_active": false, "kinetic_energy": "Ta 58%, O 35%"}, {"frequency_cm-1": 159, "symmetry": "B2g", "relative_intensity": null, "raman_active": true, "kinetic_energy": "Ta 42%, As 39%, O 20%"}, {"frequency_cm-1": 165, "symmetry": "B2u (∥ b)", "relative_intensity": 39, "raman_active": false, "kinetic_energy": "O 56%, Ta 35%"}, {"frequency_cm-1": 169, "symmetry": "B2u (∥ b)", "relative_intensity": 4, "raman_active": false, "kinetic_energy": "O 95%"}, {"frequency_cm-1": 172, "symmetry": "Au", "relative_intensity": null, "raman_active": false, "kinetic_energy": "O 86%", "motion": "turns AsO₄ groups"}, {"frequency_cm-1": 185, "symmetry": "B1u (∥ c)", "relative_intensity": 13, "raman_active": false, "kinetic_energy": "O 44%, Ta 35%, As 21%"}, {"frequency_cm-1": 190, "symmetry": "B3g", "relative_intensity": null, "raman_active": true, "kinetic_energy": "O 69%, Ta 19%"}, {"frequency_cm-1": 192, "symmetry": "B3u (∥ a)", "relative_intensity": 11, "raman_active": false, "kinetic_energy": "O 94%"}, {"frequency_cm-1": 194, "symmetry": "B2u (∥ b)", "relative_intensity": 4, "raman_active": false, "kinetic_energy": "O 99%"}, {"frequency_cm-1": 195, "symmetry": "Au", "relative_intensity": null, "raman_active": false, "kinetic_energy": "O 93%"}, {"frequency_cm-1": 217, "symmetry": "B1g", "relative_intensity": null, "raman_active": true, "kinetic_energy": "O 65%, Ta 23%"}, {"frequency_cm-1": 218, "symmetry": "B2g", "relative_intensity": null, "raman_active": true, "kinetic_energy": "Ta 45%, O 31%, As 24%"}, {"frequency_cm-1": 218, "symmetry": "Ag", "relative_intensity": null, "raman_active": true, "kinetic_energy": "O 58%, Ta 38%"}, {"frequency_cm-1": 219, "symmetry": "B1u (∥ c)", "relative_intensity": 13, "raman_active": false, "kinetic_energy": "O 61%, Ta 25%"}, {"frequency_cm-1": 225, "symmetry": "B3u (∥ a)", "relative_intensity": 0, "raman_active": false, "kinetic_energy": "O 51%, Ta 31%, As 18%"}, {"frequency_cm-1": 234, "symmetry": "Ag", "relative_intensity": null, "raman_active": true, "kinetic_energy": "O 45%, Ta 32%, As 24%"}, {"frequency_cm-1": 239, "symmetry": "B2u (∥ b)", "relative_intensity": 0, "raman_active": false, "kinetic_energy": "O 100%", "motion": "bends AsO₄ groups"}, {"frequency_cm-1": 244, "symmetry": "B1g", "relative_intensity": null, "raman_active": true, "kinetic_energy": "Ta 62%, O 27%"}, {"frequency_cm-1": 249, "symmetry": "B3u (∥ a)", "relative_intensity": 18, "raman_active": false, "kinetic_energy": "O 66%, Ta 23%"}, {"frequency_cm-1": 255, "symmetry": "B1u (∥ c)", "relative_intensity": 14, "raman_active": false, "kinetic_energy": "O 86%"}, {"frequency_cm-1": 260, "symmetry": "B3g", "relative_intensity": null, "raman_active": true, "kinetic_energy": "Ta 68%, O 31%"}, {"frequency_cm-1": 260, "symmetry": "B3u (∥ a)", "relative_intensity": 8, "raman_active": false, "kinetic_energy": "O 84%", "motion": "bends AsO₄ groups"}, {"frequency_cm-1": 268, "symmetry": "B2g", "relative_intensity": null, "raman_active": true, "kinetic_energy": "O 50%, Ta 40%"}, {"frequency_cm-1": 272, "symmetry": "Au", "relative_intensity": null, "raman_active": false, "kinetic_energy": "O 99%", "motion": "bends AsO₄ groups"}, {"frequency_cm-1": 279, "symmetry": "B1u (∥ c)", "relative_intensity": 0, "raman_active": false, "kinetic_energy": "O 92%"}, {"frequency_cm-1": 292, "symmetry": "Ag", "relative_intensity": null, "raman_active": true, "kinetic_energy": "O 42%, Ta 40%, As 18%"}, {"frequency_cm-1": 307, "symmetry": "B2g", "relative_intensity": null, "raman_active": true, "kinetic_energy": "As 37%, O 33%, Ta 30%", "motion": "shifts AsO₄ groups"}, {"frequency_cm-1": 312, "symmetry": "Au", "relative_intensity": null, "raman_active": false, "kinetic_energy": "O 81%, As 18%"}, {"frequency_cm-1": 313, "symmetry": "B3u (∥ a)", "relative_intensity": 6, "raman_active": false, "kinetic_energy": "O 80%, As 20%"}, {"frequency_cm-1": 317, "symmetry": "B1u (∥ c)", "relative_intensity": 0, "raman_active": false, "kinetic_energy": "O 65%, As 33%"}, {"frequency_cm-1": 322, "symmetry": "B3g", "relative_intensity": null, "raman_active": true, "kinetic_energy": "O 94%", "motion": "bends AsO₄ groups"}, {"frequency_cm-1": 327, "symmetry": "B2u (∥ b)", "relative_intensity": 0, "raman_active": false, "kinetic_energy": "O 100%"}, {"frequency_cm-1": 331, "symmetry": "Ag", "relative_intensity": null, "raman_active": true, "kinetic_energy": "O 89%", "motion": "bends AsO₄ groups"}, {"frequency_cm-1": 340, "symmetry": "B1g", "relative_intensity": null, "raman_active": true, "kinetic_energy": "O 100%", "motion": "bends AsO₄ groups"}, {"frequency_cm-1": 343, "symmetry": "B2g", "relative_intensity": null, "raman_active": true, "kinetic_energy": "O 84%", "motion": "bends AsO₄ groups"}, {"frequency_cm-1": 366, "symmetry": "B3u (∥ a)", "relative_intensity": 3, "raman_active": false, "kinetic_energy": "O 55%, As 41%"}, {"frequency_cm-1": 390, "symmetry": "B2u (∥ b)", "relative_intensity": 7, "raman_active": false, "kinetic_energy": "O 51%, As 47%", "motion": "bends AsO₄ groups"}, {"frequency_cm-1": 393, "symmetry": "B1u (∥ c)", "relative_intensity": 0, "raman_active": false, "kinetic_energy": "O 96%"}, {"frequency_cm-1": 399, "symmetry": "B3g", "relative_intensity": null, "raman_active": true, "kinetic_energy": "O 53%, As 40%", "motion": "bends AsO₄ groups"}, {"frequency_cm-1": 401, "symmetry": "B3u (∥ a)", "relative_intensity": 0, "raman_active": false, "kinetic_energy": "O 86%"}, {"frequency_cm-1": 402, "symmetry": "B1u (∥ c)", "relative_intensity": 5, "raman_active": false, "kinetic_energy": "O 60%, As 38%", "motion": "bends AsO₄ groups"}, {"frequency_cm-1": 407, "symmetry": "Au", "relative_intensity": null, "raman_active": false, "kinetic_energy": "O 64%, As 33%", "motion": "bends AsO₄ groups"}, {"frequency_cm-1": 407, "symmetry": "Ag", "relative_intensity": null, "raman_active": true, "kinetic_energy": "O 72%, As 26%", "motion": "bends AsO₄ groups"}, {"frequency_cm-1": 409, "symmetry": "B1g", "relative_intensity": null, "raman_active": true, "kinetic_energy": "O 53%, As 37%", "motion": "bends AsO₄ groups"}, {"frequency_cm-1": 411, "symmetry": "B2g", "relative_intensity": null, "raman_active": true, "kinetic_energy": "O 73%, As 25%", "motion": "bends AsO₄ groups"}, {"frequency_cm-1": 417, "symmetry": "Ag", "relative_intensity": null, "raman_active": true, "kinetic_energy": "O 48%, As 40%", "motion": "bends AsO₄ groups"}, {"frequency_cm-1": 434, "symmetry": "B1u (∥ c)", "relative_intensity": 0, "raman_active": false, "kinetic_energy": "O 63%, As 23%", "motion": "bends AsO₄ groups"}, {"frequency_cm-1": 436, "symmetry": "B2g", "relative_intensity": null, "raman_active": true, "kinetic_energy": "O 65%, As 31%", "motion": "bends AsO₄ groups"}, {"frequency_cm-1": 452, "symmetry": "B3u (∥ a)", "relative_intensity": 1, "raman_active": false, "kinetic_energy": "O 67%, As 27%", "motion": "bends AsO₄ groups"}, {"frequency_cm-1": 633, "symmetry": "Au", "relative_intensity": null, "raman_active": false, "kinetic_energy": "O 99%", "motion": "stretches Ta–O"}, {"frequency_cm-1": 635, "symmetry": "B2u (∥ b)", "relative_intensity": 98, "raman_active": false, "kinetic_energy": "O 99%", "motion": "stretches Ta–O"}, {"frequency_cm-1": 746, "symmetry": "B3u (∥ a)", "relative_intensity": 33, "raman_active": false, "kinetic_energy": "O 92%", "motion": "stretches Ta–O"}, {"frequency_cm-1": 765, "symmetry": "B1u (∥ c)", "relative_intensity": 100, "raman_active": false, "kinetic_energy": "O 91%", "motion": "stretches Ta–O"}, {"frequency_cm-1": 829, "symmetry": "Ag", "relative_intensity": null, "raman_active": true, "kinetic_energy": "O 87%", "motion": "stretches As–O antisymmetrically"}, {"frequency_cm-1": 830, "symmetry": "B3u (∥ a)", "relative_intensity": 80, "raman_active": false, "kinetic_energy": "O 87%", "motion": "stretches As–O antisymmetrically"}, {"frequency_cm-1": 852, "symmetry": "B1u (∥ c)", "relative_intensity": 24, "raman_active": false, "kinetic_energy": "O 89%", "motion": "stretches As–O antisymmetrically"}, {"frequency_cm-1": 856, "symmetry": "B2g", "relative_intensity": null, "raman_active": true, "kinetic_energy": "O 86%", "motion": "stretches As–O antisymmetrically"}, {"frequency_cm-1": 856, "symmetry": "B3g", "relative_intensity": null, "raman_active": true, "kinetic_energy": "O 85%", "motion": "stretches As–O antisymmetrically"}, {"frequency_cm-1": 857, "symmetry": "B1g", "relative_intensity": null, "raman_active": true, "kinetic_energy": "O 85%, As 15%", "motion": "stretches As–O antisymmetrically"}, {"frequency_cm-1": 859, "symmetry": "B2u (∥ b)", "relative_intensity": 53, "raman_active": false, "kinetic_energy": "O 86%", "motion": "stretches As–O antisymmetrically"}, {"frequency_cm-1": 859, "symmetry": "Au", "relative_intensity": null, "raman_active": false, "kinetic_energy": "O 86%", "motion": "stretches As–O antisymmetrically"}, {"frequency_cm-1": 868, "symmetry": "Ag", "relative_intensity": null, "raman_active": true, "kinetic_energy": "O 88%", "motion": "stretches As–O antisymmetrically"}, {"frequency_cm-1": 993, "symmetry": "B3u (∥ a)", "relative_intensity": 0, "raman_active": false, "kinetic_energy": "O 100%", "motion": "stretches As–O symmetrically"}, {"frequency_cm-1": 996, "symmetry": "B2g", "relative_intensity": null, "raman_active": true, "kinetic_energy": "O 98%", "motion": "stretches As–O symmetrically"}, {"frequency_cm-1": 998, "symmetry": "B1u (∥ c)", "relative_intensity": 0, "raman_active": false, "kinetic_energy": "O 97%", "motion": "stretches As–O symmetrically"}, {"frequency_cm-1": 1032, "symmetry": "Ag", "relative_intensity": null, "raman_active": true, "kinetic_energy": "O 100%", "motion": "stretches As–O symmetrically"}, {"frequency_cm-1": 1052, "symmetry": "B2g", "relative_intensity": null, "raman_active": true, "kinetic_energy": "O 89%", "motion": "stretches As–O antisymmetrically"}, {"frequency_cm-1": 1074, "symmetry": "B1u (∥ c)", "relative_intensity": 0, "raman_active": false, "kinetic_energy": "O 95%", "motion": "stretches As–O"}, {"frequency_cm-1": 1080, "symmetry": "B3u (∥ a)", "relative_intensity": 0, "raman_active": false, "kinetic_energy": "O 93%", "motion": "stretches As–O antisymmetrically"}]}}, "structure": {"cell": {"a": 11.662, "b": 5.508, "c": 6.874}, "sites": [["Ta", "4c", 0.0589, 0.25, 0.161], ["As", "4c", 0.346, 0.25, 0.9723], ["O", "4a", 0, 0, 0], ["O", "4c", 0.2049, 0.25, 0.0183], ["O", "4c", 0.4142, 0.25, 0.1866], ["O", "8d", 0.1229, 0.0008, 0.3483]], "relaxed_in": "r²SCAN", "starting_structure": "a calculated one from the Materials Project"}, "ground_state": {"method": "r²SCAN", "program": "dft", "energy_above_hull_meV_per_atom": 9, "magnetic_order": "none"}, "notes_on_the_results": {"notes": ["The second strongest line, at 635 cm⁻¹, is 98% as strong as the strongest, so a small error could make them change places. No line or strength counts as a value, since the structure is unstable.", "The Born charges, as means over directions and each element's atoms, are 7.84 for Ta, 4.70 for As and −2.51 for O. A line's dipole needn't follow from the mean Born charges, since their principal values run from −7.17 to −1.05 for O.", "An imaginary frequency means that in r²SCAN the crystal would distort along that vibration. Moving the atoms along the vibration at 66i cm⁻¹ would lower the space group to P2_12_12_1.", "The remaining notes are on the crystal's structure and ground state.", "The crystal lies 9 meV per atom above another structure of this formula, one from our own calculations in space group Cmc2_1."]}, "run_times": {"this_property": ["r²SCAN DFPT Γ-point phonons, permittivity and Born charges with their ground state (28 atoms, 24 k-points, further k-points of its own for the field's response): 2.4 min on 16 vCPUs (Intel Xeon)."]}}